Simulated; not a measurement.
{"series": "Added O atoms in amorphous In–Ga–Zn oxides with In:Ga = 1:2", "what_changes": "Zn's share of the cations, and the rate of cooling where the members' names differ in it", "about": "These values are gathered from the members' own records, and the series may have further members that aren't given here. A pair of members is compared in the methods that have both. The methods disagree on it if two put it in opposite orders, each by more than any stated margin, and it's otherwise too close to tell if one is within that margin. Signs are counted likewise. A percentage is null where the mean size is within the margin. Agreement between methods doesn't show that they're right.", "quantities": [{"quantity": "the mean over sites of the barrier of the lowest hop found at charge −2 (the spare oxide ion moves on), in eV", "methods_and_checks": ["Plane-wave PAW DFT in our DFT code, in periodic amorphous cells of about 72 metal atoms that a learned potential quenched and r²SCAN relaxed. r²SCAN found the structures, and the hybrids are single points there. DD-PBE0 has 1/ε∞ of exact exchange, and HISS is a double range-separated hybrid. Each site is an O that was chosen at random, apart from its cell's others. \"HSE06, relaxed\" is no single point, but has each structure converged again in HSE06. At each charge DFT relaxed starting structures about the site. Where a first round of those gave a form of the wanted sort, with an even number of electrons, a learned potential proposed more. The lowest form of that sort was taken, which needn't be the lowest in the cell. Where hops were searched, it then settled, step by step, into any lower minimum that it reaches with its charge kept, either over less than 0.2 eV or, if that minimum is no hop away, by a way no higher than its lowest hop. The film wasn't annealed about it. At −2 the added O is an oxide ion like the rest, and is taken to be the one that is left over when all O are matched to the perfect film's sites by the least movement. At 0 two O are bonded, as a peroxide. The first starts lay within about 3.5 Å of the chosen O, and were followed wherever they relaxed to. The charge −1, which has one hole within 4.2 Å of the added O, was searched from their forms. A single hole counts as trapped if two atoms have at least 0.45 of its spin in r²SCAN, by Hirshfeld's moments. r²SCAN tends to spread a hole, and to distort the film too little about it. It may find none where a hybrid would, and the hybrids' single points may bind one too weakly. That, or a missed form, would make the correlation energy U too low. So a hole was also relaxed in HSE06 directly, with the metals pushed back from one O near the defect, and the spin set there. It began from r²SCAN's lowest minimum, or from the form with no hole, and r²SCAN's starts may include its result. In \"HSE06, relaxed\", levels and comparisons between sites take the lower of the two forms, unless that hole went over 4.2 Å away. Where it's over 0.1 eV the lower, those comparisons leave out the other methods' values that involve this charge, as a film's means always do. They leave out those values in every method where HSE06's hole didn't stay at the defect, and r²SCAN's lies over 0.2 eV above one that spread or went elsewhere. A hop moves the defect by over 1.5 Å, or changes which anions are bonded to each other. It keeps its charge all the way, and in r²SCAN has a barrier back of at least 0.15 eV. Ways on which the charge leaves for a band weren't aimed at, and don't count. An oxide ion often moves by pushing on the next, so any O within 3 Å of it may make that move. But where the spare's own place moves no more than 1.5 Å, it's called a rearrangement, and isn't ranked among the ion's hops. A peroxide's paths were searched without spin, so a lower one on which its two holes part would be missed. A hop's barrier is r²SCAN's highest saddle over the start, with no zero-point energy or correction for images. Where it has several, those within 0.1 eV of that one were tested too, and some lower ones, as where its prefactor is large. So was every saddle at which a peroxide's bond is over 1.6 Å long, or shared with a third O, as the hybrids raise those. Its rate adds the waiting time over any of them that lengthens the wait by a quarter or more in some method. An untested one may still be the slowest. A rate is along that one way, and counts no time in any minimum but the start. A hop's end may fall further. A single hop may be undone, so these aren't the activation energies of diffusion. A hop is a site's lowest of its sort in r²SCAN, even where the defect would sooner ionise. A site has no value where none of that sort was converged, and may have none where its search suggests a lower one, so those that have one needn't be typical. Nor has it one in a method in which the hop is shallow, with a filled level at its start or a counted saddle over the conduction edge or within 0.3 eV of it. Of a site's hops that end with the same sort of bonds among anions, only the lowest counts, and none does where a lower way was left unjoined. Two sites that lead to one form and hop count once. The methods share their sites, so they can agree on a difference that is only the sites' scatter. At 14 sites of seven such defects in two compositions, r²SCAN's search was repeated with about twice the starts and paths. Two, of F and Cl in an O's place, found lower starts and hadn't ended. Of the others' 14 lowest barriers, eight stayed within 0.05 eV, and six fell, by 3 to 23%, so a lower hop is often missed. Converged again in cells four times as large, in r²SCAN at the lower cutoff, 13 barriers moved by 0.06 eV (root mean square; 4% of their mean), and one of them by about 20%. Another, which moves 26 atoms, didn't converge there. At the same structures, 94 r²SCAN barriers, none of them O₂'s, differed in VASP by 0.05 eV (root mean square; 4% of their mean), and the oxide ion's by 9%. Against the RPA at the same structures, 131 barriers of F, Cl, N₂ and the oxide ion differed by 8% in r²SCAN, 4% in HSE06, 5% in DD-PBE0 and 14% in HISS (root mean squares, over their mean of 1.3 eV). But 31 of a peroxide were on average 5% under the RPA's in r²SCAN, and 28% over it in HSE06, 33% in DD-PBE0 and 55% in HISS. These defects' prefactors weren't tested, and nor was the harmonic approximation. We know of no measured barrier or rate that is surely this defect's, so these values are unchecked."], "members": [{"member": "In:Ga:Zn = 1:2:0, cooled at 10 K/ps", "note": "Over 14 of 16 sites, with a standard error of about 0.10. At 2 of them, in some method and with electrons at the conduction edge, the defect may sooner change its charge.", "r²SCAN": 0.95, "HSE06": 0.98, "DD-PBE0": 1.0, "HISS": 1.06, "HSE06, relaxed": 0.98}, {"member": "In:Ga:Zn = 1:2:1, cooled at 10 K/ps", "note": "Over 14 of 16 sites, with a standard error of about 0.10. At 1 of them, in some method and with electrons at the conduction edge, the defect may sooner change its charge.", "r²SCAN": 0.81, "HSE06": 0.87, "DD-PBE0": 0.89, "HISS": 0.97, "HSE06, relaxed": 0.87}], "agreement": {"margin": 0.15, "all methods": {"on_each_member's_sign": {"agree": 2, "disagree": 0}, "on_each_pair's_order": {"agree": 0, "disagree": 0, "too_close_to_tell": 1}}, "HSE06 against r²SCAN": {"on_each_member's_sign": {"agree": 2, "disagree": 0}, "on_each_pair's_order": {"agree": 0, "disagree": 0, "too_close_to_tell": 1}, "mean_difference": 0.045, "mean_absolute_difference_as_percent_of_the_mean_size": 5.1, "mean_absolute_difference_in_changes_between_members_as_percent_of_their_mean_size": null}, "DD-PBE0 against r²SCAN": {"on_each_member's_sign": {"agree": 2, "disagree": 0}, "on_each_pair's_order": {"agree": 0, "disagree": 0, "too_close_to_tell": 1}, "mean_difference": 0.065, "mean_absolute_difference_as_percent_of_the_mean_size": 7.4, "mean_absolute_difference_in_changes_between_members_as_percent_of_their_mean_size": null}, "HISS against r²SCAN": {"on_each_member's_sign": {"agree": 2, "disagree": 0}, "on_each_pair's_order": {"agree": 0, "disagree": 0, "too_close_to_tell": 1}, "mean_difference": 0.135, "mean_absolute_difference_as_percent_of_the_mean_size": 15.3, "mean_absolute_difference_in_changes_between_members_as_percent_of_their_mean_size": null}, "HSE06, relaxed against r²SCAN": {"on_each_member's_sign": {"agree": 2, "disagree": 0}, "on_each_pair's_order": {"agree": 0, "disagree": 0, "too_close_to_tell": 1}, "mean_difference": 0.045, "mean_absolute_difference_as_percent_of_the_mean_size": 5.1, "mean_absolute_difference_in_changes_between_members_as_percent_of_their_mean_size": null}}}, {"quantity": "the mean over sites of log10 of the rate per second of the lowest hop found at charge −2 (the spare oxide ion moves on), at 400 °C", "methods_and_checks": ["Plane-wave PAW DFT in our DFT code, in periodic amorphous cells of about 72 metal atoms that a learned potential quenched and r²SCAN relaxed. r²SCAN found the structures, and the hybrids are single points there. DD-PBE0 has 1/ε∞ of exact exchange, and HISS is a double range-separated hybrid. Each site is an O that was chosen at random, apart from its cell's others. \"HSE06, relaxed\" is no single point, but has each structure converged again in HSE06. At each charge DFT relaxed starting structures about the site. Where a first round of those gave a form of the wanted sort, with an even number of electrons, a learned potential proposed more. The lowest form of that sort was taken, which needn't be the lowest in the cell. Where hops were searched, it then settled, step by step, into any lower minimum that it reaches with its charge kept, either over less than 0.2 eV or, if that minimum is no hop away, by a way no higher than its lowest hop. The film wasn't annealed about it. At −2 the added O is an oxide ion like the rest, and is taken to be the one that is left over when all O are matched to the perfect film's sites by the least movement. At 0 two O are bonded, as a peroxide. The first starts lay within about 3.5 Å of the chosen O, and were followed wherever they relaxed to. The charge −1, which has one hole within 4.2 Å of the added O, was searched from their forms. A single hole counts as trapped if two atoms have at least 0.45 of its spin in r²SCAN, by Hirshfeld's moments. r²SCAN tends to spread a hole, and to distort the film too little about it. It may find none where a hybrid would, and the hybrids' single points may bind one too weakly. That, or a missed form, would make the correlation energy U too low. So a hole was also relaxed in HSE06 directly, with the metals pushed back from one O near the defect, and the spin set there. It began from r²SCAN's lowest minimum, or from the form with no hole, and r²SCAN's starts may include its result. In \"HSE06, relaxed\", levels and comparisons between sites take the lower of the two forms, unless that hole went over 4.2 Å away. Where it's over 0.1 eV the lower, those comparisons leave out the other methods' values that involve this charge, as a film's means always do. They leave out those values in every method where HSE06's hole didn't stay at the defect, and r²SCAN's lies over 0.2 eV above one that spread or went elsewhere. A hop moves the defect by over 1.5 Å, or changes which anions are bonded to each other. It keeps its charge all the way, and in r²SCAN has a barrier back of at least 0.15 eV. Ways on which the charge leaves for a band weren't aimed at, and don't count. An oxide ion often moves by pushing on the next, so any O within 3 Å of it may make that move. But where the spare's own place moves no more than 1.5 Å, it's called a rearrangement, and isn't ranked among the ion's hops. A peroxide's paths were searched without spin, so a lower one on which its two holes part would be missed. A hop's barrier is r²SCAN's highest saddle over the start, with no zero-point energy or correction for images. Where it has several, those within 0.1 eV of that one were tested too, and some lower ones, as where its prefactor is large. So was every saddle at which a peroxide's bond is over 1.6 Å long, or shared with a third O, as the hybrids raise those. Its rate adds the waiting time over any of them that lengthens the wait by a quarter or more in some method. An untested one may still be the slowest. A rate is along that one way, and counts no time in any minimum but the start. A hop's end may fall further. A single hop may be undone, so these aren't the activation energies of diffusion. A hop is a site's lowest of its sort in r²SCAN, even where the defect would sooner ionise. A site has no value where none of that sort was converged, and may have none where its search suggests a lower one, so those that have one needn't be typical. Nor has it one in a method in which the hop is shallow, with a filled level at its start or a counted saddle over the conduction edge or within 0.3 eV of it. Of a site's hops that end with the same sort of bonds among anions, only the lowest counts, and none does where a lower way was left unjoined. Rates are from harmonic transition-state theory with quantum modes and no thermal expansion, times Skodje and Truhlar's tunnelling factor for a parabolic barrier. A prefactor is one saddle's rate divided by exp(−barrier/kT), so it includes the zero-point energy, which the barrier leaves out. Every method's rate has r²SCAN's prefactor, in which any other mode within 15 cm⁻¹ of zero counts as 15. Two sites that lead to one form and hop count once. The methods share their sites, so they can agree on a difference that is only the sites' scatter. At 14 sites of seven such defects in two compositions, r²SCAN's search was repeated with about twice the starts and paths. Two, of F and Cl in an O's place, found lower starts and hadn't ended. Of the others' 14 lowest barriers, eight stayed within 0.05 eV, and six fell, by 3 to 23%, so a lower hop is often missed. Converged again in cells four times as large, in r²SCAN at the lower cutoff, 13 barriers moved by 0.06 eV (root mean square; 4% of their mean), and one of them by about 20%. Another, which moves 26 atoms, didn't converge there. At the same structures, 94 r²SCAN barriers, none of them O₂'s, differed in VASP by 0.05 eV (root mean square; 4% of their mean), and the oxide ion's by 9%. Against the RPA at the same structures, 131 barriers of F, Cl, N₂ and the oxide ion differed by 8% in r²SCAN, 4% in HSE06, 5% in DD-PBE0 and 14% in HISS (root mean squares, over their mean of 1.3 eV). But 31 of a peroxide were on average 5% under the RPA's in r²SCAN, and 28% over it in HSE06, 33% in DD-PBE0 and 55% in HISS. These defects' prefactors weren't tested, and nor was the harmonic approximation. We know of no measured barrier or rate that is surely this defect's, so these values are unchecked."], "members": [{"member": "In:Ga:Zn = 1:2:0, cooled at 10 K/ps", "note": "Over 14 of 16 sites, with a standard error of about 0.79. At 2 of them, in some method and with electrons at the conduction edge, the defect may sooner change its charge.", "r²SCAN": 6.2, "HSE06": 6.0, "DD-PBE0": 5.8, "HISS": 5.4, "HSE06, relaxed": 6.0}, {"member": "In:Ga:Zn = 1:2:1, cooled at 10 K/ps", "note": "Over 14 of 16 sites, with a standard error of about 0.64. At 1 of them, in some method and with electrons at the conduction edge, the defect may sooner change its charge.", "r²SCAN": 7.3, "HSE06": 6.9, "DD-PBE0": 6.7, "HISS": 6.1, "HSE06, relaxed": 6.9}], "agreement": {"margin": 1.11, "all methods": {"on_each_member's_sign": {"agree": 2, "disagree": 0}, "on_each_pair's_order": {"agree": 0, "disagree": 0, "too_close_to_tell": 1}}, "HSE06 against r²SCAN": {"on_each_member's_sign": {"agree": 2, "disagree": 0}, "on_each_pair's_order": {"agree": 0, "disagree": 0, "too_close_to_tell": 1}, "mean_difference": -0.3, "mean_absolute_difference_as_percent_of_the_mean_size": 4.4, "mean_absolute_difference_in_changes_between_members_as_percent_of_their_mean_size": null}, "DD-PBE0 against r²SCAN": {"on_each_member's_sign": {"agree": 2, "disagree": 0}, "on_each_pair's_order": {"agree": 0, "disagree": 0, "too_close_to_tell": 1}, "mean_difference": -0.5, "mean_absolute_difference_as_percent_of_the_mean_size": 7.4, "mean_absolute_difference_in_changes_between_members_as_percent_of_their_mean_size": null}, "HISS against r²SCAN": {"on_each_member's_sign": {"agree": 2, "disagree": 0}, "on_each_pair's_order": {"agree": 0, "disagree": 0, "too_close_to_tell": 1}, "mean_difference": -1.0, "mean_absolute_difference_as_percent_of_the_mean_size": 14.8, "mean_absolute_difference_in_changes_between_members_as_percent_of_their_mean_size": null}, "HSE06, relaxed against r²SCAN": {"on_each_member's_sign": {"agree": 2, "disagree": 0}, "on_each_pair's_order": {"agree": 0, "disagree": 0, "too_close_to_tell": 1}, "mean_difference": -0.3, "mean_absolute_difference_as_percent_of_the_mean_size": 4.4, "mean_absolute_difference_in_changes_between_members_as_percent_of_their_mean_size": null}}}, {"quantity": "the mean over sites of the barrier of the lowest hop found at charge 0 (the O–O bond passes to another pair of O), in eV", "methods_and_checks": ["Plane-wave PAW DFT in our DFT code, in periodic amorphous cells of about 72 metal atoms that a learned potential quenched and r²SCAN relaxed. r²SCAN found the structures, and the hybrids are single points there. DD-PBE0 has 1/ε∞ of exact exchange, and HISS is a double range-separated hybrid. Each site is an O that was chosen at random, apart from its cell's others. \"HSE06, relaxed\" is no single point, but has each structure converged again in HSE06. At each charge DFT relaxed starting structures about the site. Where a first round of those gave a form of the wanted sort, with an even number of electrons, a learned potential proposed more. The lowest form of that sort was taken, which needn't be the lowest in the cell. Where hops were searched, it then settled, step by step, into any lower minimum that it reaches with its charge kept, either over less than 0.2 eV or, if that minimum is no hop away, by a way no higher than its lowest hop. The film wasn't annealed about it. At −2 the added O is an oxide ion like the rest, and is taken to be the one that is left over when all O are matched to the perfect film's sites by the least movement. At 0 two O are bonded, as a peroxide. The first starts lay within about 3.5 Å of the chosen O, and were followed wherever they relaxed to. The charge −1, which has one hole within 4.2 Å of the added O, was searched from their forms. A single hole counts as trapped if two atoms have at least 0.45 of its spin in r²SCAN, by Hirshfeld's moments. r²SCAN tends to spread a hole, and to distort the film too little about it. It may find none where a hybrid would, and the hybrids' single points may bind one too weakly. That, or a missed form, would make the correlation energy U too low. So a hole was also relaxed in HSE06 directly, with the metals pushed back from one O near the defect, and the spin set there. It began from r²SCAN's lowest minimum, or from the form with no hole, and r²SCAN's starts may include its result. In \"HSE06, relaxed\", levels and comparisons between sites take the lower of the two forms, unless that hole went over 4.2 Å away. Where it's over 0.1 eV the lower, those comparisons leave out the other methods' values that involve this charge, as a film's means always do. They leave out those values in every method where HSE06's hole didn't stay at the defect, and r²SCAN's lies over 0.2 eV above one that spread or went elsewhere. A hop moves the defect by over 1.5 Å, or changes which anions are bonded to each other. It keeps its charge all the way, and in r²SCAN has a barrier back of at least 0.15 eV. Ways on which the charge leaves for a band weren't aimed at, and don't count. An oxide ion often moves by pushing on the next, so any O within 3 Å of it may make that move. But where the spare's own place moves no more than 1.5 Å, it's called a rearrangement, and isn't ranked among the ion's hops. A peroxide's paths were searched without spin, so a lower one on which its two holes part would be missed. A hop's barrier is r²SCAN's highest saddle over the start, with no zero-point energy or correction for images. Where it has several, those within 0.1 eV of that one were tested too, and some lower ones, as where its prefactor is large. So was every saddle at which a peroxide's bond is over 1.6 Å long, or shared with a third O, as the hybrids raise those. Its rate adds the waiting time over any of them that lengthens the wait by a quarter or more in some method. An untested one may still be the slowest. A rate is along that one way, and counts no time in any minimum but the start. A hop's end may fall further. A single hop may be undone, so these aren't the activation energies of diffusion. A hop is a site's lowest of its sort in r²SCAN, even where the defect would sooner ionise. A site has no value where none of that sort was converged, and may have none where its search suggests a lower one, so those that have one needn't be typical. Nor has it one in a method in which the hop is shallow, with a filled level at its start or a counted saddle over the conduction edge or within 0.3 eV of it. Of a site's hops that end with the same sort of bonds among anions, only the lowest counts, and none does where a lower way was left unjoined. Two sites that lead to one form and hop count once. The methods share their sites, so they can agree on a difference that is only the sites' scatter. At 14 sites of seven such defects in two compositions, r²SCAN's search was repeated with about twice the starts and paths. Two, of F and Cl in an O's place, found lower starts and hadn't ended. Of the others' 14 lowest barriers, eight stayed within 0.05 eV, and six fell, by 3 to 23%, so a lower hop is often missed. Converged again in cells four times as large, in r²SCAN at the lower cutoff, 13 barriers moved by 0.06 eV (root mean square; 4% of their mean), and one of them by about 20%. Another, which moves 26 atoms, didn't converge there. At the same structures, 94 r²SCAN barriers, none of them O₂'s, differed in VASP by 0.05 eV (root mean square; 4% of their mean), and the oxide ion's by 9%. Against the RPA at the same structures, 131 barriers of F, Cl, N₂ and the oxide ion differed by 8% in r²SCAN, 4% in HSE06, 5% in DD-PBE0 and 14% in HISS (root mean squares, over their mean of 1.3 eV). But 31 of a peroxide were on average 5% under the RPA's in r²SCAN, and 28% over it in HSE06, 33% in DD-PBE0 and 55% in HISS. These defects' prefactors weren't tested, and nor was the harmonic approximation. We know of no measured barrier or rate that is surely this defect's, so these values are unchecked."], "members": [{"member": "In:Ga:Zn = 1:2:0, cooled at 10 K/ps", "note": "Over 16 of 16 sites, with a standard error of about 0.05. At 16 of them, in some method and with electrons at the conduction edge, the defect may sooner change its charge.", "r²SCAN": 1.1, "HSE06": 1.49, "DD-PBE0": 1.57, "HISS": 1.84, "HSE06, relaxed": 1.49}, {"member": "In:Ga:Zn = 1:2:1, cooled at 10 K/ps", "note": "Over 15 of 16 sites, with a standard error of about 0.07. At 15 of them, in some method and with electrons at the conduction edge, the defect may sooner change its charge.", "r²SCAN": 1.13, "HSE06": 1.55, "DD-PBE0": 1.65, "HISS": 1.92, "HSE06, relaxed": 1.55}], "agreement": {"margin": 0.1, "all methods": {"on_each_member's_sign": {"agree": 2, "disagree": 0}, "on_each_pair's_order": {"agree": 0, "disagree": 0, "too_close_to_tell": 1}}, "HSE06 against r²SCAN": {"on_each_member's_sign": {"agree": 2, "disagree": 0}, "on_each_pair's_order": {"agree": 0, "disagree": 0, "too_close_to_tell": 1}, "mean_difference": 0.405, "mean_absolute_difference_as_percent_of_the_mean_size": 36.3, "mean_absolute_difference_in_changes_between_members_as_percent_of_their_mean_size": null}, "DD-PBE0 against r²SCAN": {"on_each_member's_sign": {"agree": 2, "disagree": 0}, "on_each_pair's_order": {"agree": 0, "disagree": 0, "too_close_to_tell": 1}, "mean_difference": 0.495, "mean_absolute_difference_as_percent_of_the_mean_size": 44.4, "mean_absolute_difference_in_changes_between_members_as_percent_of_their_mean_size": null}, "HISS against r²SCAN": {"on_each_member's_sign": {"agree": 2, "disagree": 0}, "on_each_pair's_order": {"agree": 0, "disagree": 0, "too_close_to_tell": 1}, "mean_difference": 0.765, "mean_absolute_difference_as_percent_of_the_mean_size": 68.6, "mean_absolute_difference_in_changes_between_members_as_percent_of_their_mean_size": null}, "HSE06, relaxed against r²SCAN": {"on_each_member's_sign": {"agree": 2, "disagree": 0}, "on_each_pair's_order": {"agree": 0, "disagree": 0, "too_close_to_tell": 1}, "mean_difference": 0.405, "mean_absolute_difference_as_percent_of_the_mean_size": 36.3, "mean_absolute_difference_in_changes_between_members_as_percent_of_their_mean_size": null}}}, {"quantity": "the mean over sites of log10 of the rate per second of the lowest hop found at charge 0 (the O–O bond passes to another pair of O), at 400 °C", "methods_and_checks": ["Plane-wave PAW DFT in our DFT code, in periodic amorphous cells of about 72 metal atoms that a learned potential quenched and r²SCAN relaxed. r²SCAN found the structures, and the hybrids are single points there. DD-PBE0 has 1/ε∞ of exact exchange, and HISS is a double range-separated hybrid. Each site is an O that was chosen at random, apart from its cell's others. \"HSE06, relaxed\" is no single point, but has each structure converged again in HSE06. At each charge DFT relaxed starting structures about the site. Where a first round of those gave a form of the wanted sort, with an even number of electrons, a learned potential proposed more. The lowest form of that sort was taken, which needn't be the lowest in the cell. Where hops were searched, it then settled, step by step, into any lower minimum that it reaches with its charge kept, either over less than 0.2 eV or, if that minimum is no hop away, by a way no higher than its lowest hop. The film wasn't annealed about it. At −2 the added O is an oxide ion like the rest, and is taken to be the one that is left over when all O are matched to the perfect film's sites by the least movement. At 0 two O are bonded, as a peroxide. The first starts lay within about 3.5 Å of the chosen O, and were followed wherever they relaxed to. The charge −1, which has one hole within 4.2 Å of the added O, was searched from their forms. A single hole counts as trapped if two atoms have at least 0.45 of its spin in r²SCAN, by Hirshfeld's moments. r²SCAN tends to spread a hole, and to distort the film too little about it. It may find none where a hybrid would, and the hybrids' single points may bind one too weakly. That, or a missed form, would make the correlation energy U too low. So a hole was also relaxed in HSE06 directly, with the metals pushed back from one O near the defect, and the spin set there. It began from r²SCAN's lowest minimum, or from the form with no hole, and r²SCAN's starts may include its result. In \"HSE06, relaxed\", levels and comparisons between sites take the lower of the two forms, unless that hole went over 4.2 Å away. Where it's over 0.1 eV the lower, those comparisons leave out the other methods' values that involve this charge, as a film's means always do. They leave out those values in every method where HSE06's hole didn't stay at the defect, and r²SCAN's lies over 0.2 eV above one that spread or went elsewhere. A hop moves the defect by over 1.5 Å, or changes which anions are bonded to each other. It keeps its charge all the way, and in r²SCAN has a barrier back of at least 0.15 eV. Ways on which the charge leaves for a band weren't aimed at, and don't count. An oxide ion often moves by pushing on the next, so any O within 3 Å of it may make that move. But where the spare's own place moves no more than 1.5 Å, it's called a rearrangement, and isn't ranked among the ion's hops. A peroxide's paths were searched without spin, so a lower one on which its two holes part would be missed. A hop's barrier is r²SCAN's highest saddle over the start, with no zero-point energy or correction for images. Where it has several, those within 0.1 eV of that one were tested too, and some lower ones, as where its prefactor is large. So was every saddle at which a peroxide's bond is over 1.6 Å long, or shared with a third O, as the hybrids raise those. Its rate adds the waiting time over any of them that lengthens the wait by a quarter or more in some method. An untested one may still be the slowest. A rate is along that one way, and counts no time in any minimum but the start. A hop's end may fall further. A single hop may be undone, so these aren't the activation energies of diffusion. A hop is a site's lowest of its sort in r²SCAN, even where the defect would sooner ionise. A site has no value where none of that sort was converged, and may have none where its search suggests a lower one, so those that have one needn't be typical. Nor has it one in a method in which the hop is shallow, with a filled level at its start or a counted saddle over the conduction edge or within 0.3 eV of it. Of a site's hops that end with the same sort of bonds among anions, only the lowest counts, and none does where a lower way was left unjoined. Rates are from harmonic transition-state theory with quantum modes and no thermal expansion, times Skodje and Truhlar's tunnelling factor for a parabolic barrier. A prefactor is one saddle's rate divided by exp(−barrier/kT), so it includes the zero-point energy, which the barrier leaves out. Every method's rate has r²SCAN's prefactor, in which any other mode within 15 cm⁻¹ of zero counts as 15. Two sites that lead to one form and hop count once. The methods share their sites, so they can agree on a difference that is only the sites' scatter. At 14 sites of seven such defects in two compositions, r²SCAN's search was repeated with about twice the starts and paths. Two, of F and Cl in an O's place, found lower starts and hadn't ended. Of the others' 14 lowest barriers, eight stayed within 0.05 eV, and six fell, by 3 to 23%, so a lower hop is often missed. Converged again in cells four times as large, in r²SCAN at the lower cutoff, 13 barriers moved by 0.06 eV (root mean square; 4% of their mean), and one of them by about 20%. Another, which moves 26 atoms, didn't converge there. At the same structures, 94 r²SCAN barriers, none of them O₂'s, differed in VASP by 0.05 eV (root mean square; 4% of their mean), and the oxide ion's by 9%. Against the RPA at the same structures, 131 barriers of F, Cl, N₂ and the oxide ion differed by 8% in r²SCAN, 4% in HSE06, 5% in DD-PBE0 and 14% in HISS (root mean squares, over their mean of 1.3 eV). But 31 of a peroxide were on average 5% under the RPA's in r²SCAN, and 28% over it in HSE06, 33% in DD-PBE0 and 55% in HISS. These defects' prefactors weren't tested, and nor was the harmonic approximation. We know of no measured barrier or rate that is surely this defect's, so these values are unchecked."], "members": [{"member": "In:Ga:Zn = 1:2:0, cooled at 10 K/ps", "note": "Over 16 of 16 sites, with a standard error of about 0.33. At 16 of them, in some method and with electrons at the conduction edge, the defect may sooner change its charge.", "r²SCAN": 5.1, "HSE06": 2.3, "DD-PBE0": 1.6, "HISS": -0.4, "HSE06, relaxed": 2.3}, {"member": "In:Ga:Zn = 1:2:1, cooled at 10 K/ps", "note": "Over 15 of 16 sites, with a standard error of about 0.49. At 15 of them, in some method and with electrons at the conduction edge, the defect may sooner change its charge.", "r²SCAN": 4.7, "HSE06": 1.6, "DD-PBE0": 0.9, "HISS": -1.2, "HSE06, relaxed": 1.6}], "agreement": {"margin": 0.69, "all methods": {"on_each_member's_sign": {"agree": 0, "disagree": 1, "too_close_to_tell": 1}, "on_each_pair's_order": {"agree": 0, "disagree": 0, "too_close_to_tell": 1}}, "HSE06 against r²SCAN": {"on_each_member's_sign": {"agree": 2, "disagree": 0}, "on_each_pair's_order": {"agree": 0, "disagree": 0, "too_close_to_tell": 1}, "mean_difference": -2.95, "mean_absolute_difference_as_percent_of_the_mean_size": 60.2, "mean_absolute_difference_in_changes_between_members_as_percent_of_their_mean_size": null}, "DD-PBE0 against r²SCAN": {"on_each_member's_sign": {"agree": 2, "disagree": 0}, "on_each_pair's_order": {"agree": 0, "disagree": 0, "too_close_to_tell": 1}, "mean_difference": -3.65, "mean_absolute_difference_as_percent_of_the_mean_size": 74.5, "mean_absolute_difference_in_changes_between_members_as_percent_of_their_mean_size": null}, "HISS against r²SCAN": {"on_each_member's_sign": {"agree": 0, "disagree": 1, "too_close_to_tell": 1}, "on_each_pair's_order": {"agree": 0, "disagree": 0, "too_close_to_tell": 1}, "mean_difference": -5.7, "mean_absolute_difference_as_percent_of_the_mean_size": 116.3, "mean_absolute_difference_in_changes_between_members_as_percent_of_their_mean_size": null}, "HSE06, relaxed against r²SCAN": {"on_each_member's_sign": {"agree": 2, "disagree": 0}, "on_each_pair's_order": {"agree": 0, "disagree": 0, "too_close_to_tell": 1}, "mean_difference": -2.95, "mean_absolute_difference_as_percent_of_the_mean_size": 60.2, "mean_absolute_difference_in_changes_between_members_as_percent_of_their_mean_size": null}}}, {"quantity": "the mean over sites of the level (0/−2) from the conduction edge, in eV", "methods_and_checks": ["Plane-wave PAW DFT in our DFT code, in periodic amorphous cells of about 72 metal atoms that a learned potential quenched and r²SCAN relaxed. r²SCAN found the structures, and the hybrids are single points there. DD-PBE0 has 1/ε∞ of exact exchange, and HISS is a double range-separated hybrid. Each site is an O that was chosen at random, apart from its cell's others. \"HSE06, relaxed\" is no single point, but has each structure converged again in HSE06. At each charge DFT relaxed starting structures about the site. Where a first round of those gave a form of the wanted sort, with an even number of electrons, a learned potential proposed more. The lowest form of that sort was taken, which needn't be the lowest in the cell. Where hops were searched, it then settled, step by step, into any lower minimum that it reaches with its charge kept, either over less than 0.2 eV or, if that minimum is no hop away, by a way no higher than its lowest hop. The film wasn't annealed about it. At −2 the added O is an oxide ion like the rest, and is taken to be the one that is left over when all O are matched to the perfect film's sites by the least movement. At 0 two O are bonded, as a peroxide. The first starts lay within about 3.5 Å of the chosen O, and were followed wherever they relaxed to. The charge −1, which has one hole within 4.2 Å of the added O, was searched from their forms. A single hole counts as trapped if two atoms have at least 0.45 of its spin in r²SCAN, by Hirshfeld's moments. r²SCAN tends to spread a hole, and to distort the film too little about it. It may find none where a hybrid would, and the hybrids' single points may bind one too weakly. That, or a missed form, would make the correlation energy U too low. So a hole was also relaxed in HSE06 directly, with the metals pushed back from one O near the defect, and the spin set there. It began from r²SCAN's lowest minimum, or from the form with no hole, and r²SCAN's starts may include its result. In \"HSE06, relaxed\", levels and comparisons between sites take the lower of the two forms, unless that hole went over 4.2 Å away. Where it's over 0.1 eV the lower, those comparisons leave out the other methods' values that involve this charge, as a film's means always do. They leave out those values in every method where HSE06's hole didn't stay at the defect, and r²SCAN's lies over 0.2 eV above one that spread or went elsewhere. A formation energy has the Fermi level at the same method's conduction edge, counts O from ½O₂ at rest, and has Kumagai and Oba's correction for a charge's images. A level (q/q′) is the Fermi level at which those charges' lowest forms tie. Unless they say otherwise, levels are counted from the same method's conduction edge in the perfect cell, with its atoms at rest, so a positive one is in the band. The valence edge is that cell's highest filled level, and a level under it means that the holes would rather be in the band. Two charges' forms may lie at different places, and what is calculated from both then includes the energy of that move. A site that has no such form, as one that traps nothing, has no value. Two sites that lead to one form count once. The methods share their sites, so they can agree on a difference that is only the sites' scatter. At 30 sites of ten such defects in three compositions, r²SCAN's search was repeated with up to twice the starts and other random shakes. Of their 55 forms, 51 kept their energy within 0.05 eV. The other four differed by 0.3 to 0.5 eV (20 to 35% of r²SCAN's mean gap), two each way, so a search can miss a lower form. In cells four times as large, relaxed again in r²SCAN at the lower cutoff and with no new search, 55 formation energies moved by 0.13 eV, and 39 levels by 0.12 (root mean squares; both about 9% of that gap). Those of charged added O, of two holes and of two trapped electrons moved by up to 0.5. At the same structures, 16 r²SCAN levels differed in VASP by 0.04 eV, and 47 formation energies by 0.08 (root mean squares; 3 and 6% of that gap). From each method's conduction edge, 27 two-electron levels of added O, and of N, F or Cl in an O's place, lay on average 0.60 eV higher in r²SCAN than in the RPA with G₀W₀'s edge, and 0.42 higher in HSE06 (20 and 14% of G₀W₀'s gap). DD-PBE0's and HISS's differed from the RPA's by 2 and 4% of it (root mean squares). No energy or level of this defect in an amorphous film was compared with a measurement, so those and their trends with composition are unchecked. We found no sound measured energy of a peroxide of In, Ga or Zn. In crystals, the enthalpies of making Li₂O₂, SrO₂ and BaO₂ from their metals' oxides and O₂ were compared with measured ones, at 298 K and with r²SCAN's harmonic modes. HSE06's were too high by 0.29 eV for each added O (a root mean square; 49% of their size), which misses our bar of 0.2 eV, DD-PBE0's by 49%, HISS's by 41% and r²SCAN's by 27%. HSE06's changes between metals were off by 17% of the measured changes, within our bar of 50%. HSE06's gap of amorphous InGaZnO₄ is 21% under measured ones, and DD-PBE0's and HISS's are 8 to 9% over."], "members": [{"member": "In:Ga:Zn = 1:2:0, cooled at 10 K/ps", "note": "Over 16 of 16 sites, with a standard error of about 0.05. Hops were searched at 16 sites, which lets a form settle lower.", "r²SCAN": -1.09, "HSE06": -1.24, "DD-PBE0": -1.69, "HISS": -1.67, "HSE06, relaxed": -1.27}, {"member": "In:Ga:Zn = 1:2:1, cooled at 10 K/ps", "note": "Over 16 of 16 sites, with a standard error of about 0.05. Hops were searched at 16 sites, which lets a form settle lower.", "r²SCAN": -1.02, "HSE06": -1.2, "DD-PBE0": -1.65, "HISS": -1.61, "HSE06, relaxed": -1.22}], "agreement": {"margin": 0.07, "all methods": {"on_each_member's_sign": {"agree": 2, "disagree": 0}, "on_each_pair's_order": {"agree": 0, "disagree": 0, "too_close_to_tell": 1}}, "HSE06 against r²SCAN": {"on_each_member's_sign": {"agree": 2, "disagree": 0}, "on_each_pair's_order": {"agree": 0, "disagree": 0, "too_close_to_tell": 1}, "mean_difference": -0.165, "mean_absolute_difference_as_percent_of_the_mean_size": 15.6, "mean_absolute_difference_in_changes_between_members_as_percent_of_their_mean_size": 42.9}, "DD-PBE0 against r²SCAN": {"on_each_member's_sign": {"agree": 2, "disagree": 0}, "on_each_pair's_order": {"agree": 0, "disagree": 0, "too_close_to_tell": 1}, "mean_difference": -0.615, "mean_absolute_difference_as_percent_of_the_mean_size": 58.3, "mean_absolute_difference_in_changes_between_members_as_percent_of_their_mean_size": 42.9}, "HISS against r²SCAN": {"on_each_member's_sign": {"agree": 2, "disagree": 0}, "on_each_pair's_order": {"agree": 0, "disagree": 0, "too_close_to_tell": 1}, "mean_difference": -0.585, "mean_absolute_difference_as_percent_of_the_mean_size": 55.5, "mean_absolute_difference_in_changes_between_members_as_percent_of_their_mean_size": 14.3}, "HSE06, relaxed against r²SCAN": {"on_each_member's_sign": {"agree": 2, "disagree": 0}, "on_each_pair's_order": {"agree": 0, "disagree": 0, "too_close_to_tell": 1}, "mean_difference": -0.19, "mean_absolute_difference_as_percent_of_the_mean_size": 18.0, "mean_absolute_difference_in_changes_between_members_as_percent_of_their_mean_size": 28.6}}}, {"quantity": "the mean over sites of the level (0/−1) from the conduction edge, in eV", "methods_and_checks": ["Plane-wave PAW DFT in our DFT code, in periodic amorphous cells of about 72 metal atoms that a learned potential quenched and r²SCAN relaxed. r²SCAN found the structures, and the hybrids are single points there. DD-PBE0 has 1/ε∞ of exact exchange, and HISS is a double range-separated hybrid. Each site is an O that was chosen at random, apart from its cell's others. \"HSE06, relaxed\" is no single point, but has each structure converged again in HSE06. At each charge DFT relaxed starting structures about the site. Where a first round of those gave a form of the wanted sort, with an even number of electrons, a learned potential proposed more. The lowest form of that sort was taken, which needn't be the lowest in the cell. Where hops were searched, it then settled, step by step, into any lower minimum that it reaches with its charge kept, either over less than 0.2 eV or, if that minimum is no hop away, by a way no higher than its lowest hop. The film wasn't annealed about it. At −2 the added O is an oxide ion like the rest, and is taken to be the one that is left over when all O are matched to the perfect film's sites by the least movement. At 0 two O are bonded, as a peroxide. The first starts lay within about 3.5 Å of the chosen O, and were followed wherever they relaxed to. The charge −1, which has one hole within 4.2 Å of the added O, was searched from their forms. A single hole counts as trapped if two atoms have at least 0.45 of its spin in r²SCAN, by Hirshfeld's moments. r²SCAN tends to spread a hole, and to distort the film too little about it. It may find none where a hybrid would, and the hybrids' single points may bind one too weakly. That, or a missed form, would make the correlation energy U too low. So a hole was also relaxed in HSE06 directly, with the metals pushed back from one O near the defect, and the spin set there. It began from r²SCAN's lowest minimum, or from the form with no hole, and r²SCAN's starts may include its result. In \"HSE06, relaxed\", levels and comparisons between sites take the lower of the two forms, unless that hole went over 4.2 Å away. Where it's over 0.1 eV the lower, those comparisons leave out the other methods' values that involve this charge, as a film's means always do. They leave out those values in every method where HSE06's hole didn't stay at the defect, and r²SCAN's lies over 0.2 eV above one that spread or went elsewhere. A formation energy has the Fermi level at the same method's conduction edge, counts O from ½O₂ at rest, and has Kumagai and Oba's correction for a charge's images. A level (q/q′) is the Fermi level at which those charges' lowest forms tie. Unless they say otherwise, levels are counted from the same method's conduction edge in the perfect cell, with its atoms at rest, so a positive one is in the band. The valence edge is that cell's highest filled level, and a level under it means that the holes would rather be in the band. Two charges' forms may lie at different places, and what is calculated from both then includes the energy of that move. A site that has no such form, as one that traps nothing, has no value. Two sites that lead to one form count once. The methods share their sites, so they can agree on a difference that is only the sites' scatter. At 30 sites of ten such defects in three compositions, r²SCAN's search was repeated with up to twice the starts and other random shakes. Of their 55 forms, 51 kept their energy within 0.05 eV. The other four differed by 0.3 to 0.5 eV (20 to 35% of r²SCAN's mean gap), two each way, so a search can miss a lower form. In cells four times as large, relaxed again in r²SCAN at the lower cutoff and with no new search, 55 formation energies moved by 0.13 eV, and 39 levels by 0.12 (root mean squares; both about 9% of that gap). Those of charged added O, of two holes and of two trapped electrons moved by up to 0.5. At the same structures, 16 r²SCAN levels differed in VASP by 0.04 eV, and 47 formation energies by 0.08 (root mean squares; 3 and 6% of that gap). From each method's conduction edge, 27 two-electron levels of added O, and of N, F or Cl in an O's place, lay on average 0.60 eV higher in r²SCAN than in the RPA with G₀W₀'s edge, and 0.42 higher in HSE06 (20 and 14% of G₀W₀'s gap). DD-PBE0's and HISS's differed from the RPA's by 2 and 4% of it (root mean squares). No energy or level of this defect in an amorphous film was compared with a measurement, so those and their trends with composition are unchecked. We found no sound measured energy of a peroxide of In, Ga or Zn. In crystals, the enthalpies of making Li₂O₂, SrO₂ and BaO₂ from their metals' oxides and O₂ were compared with measured ones, at 298 K and with r²SCAN's harmonic modes. HSE06's were too high by 0.29 eV for each added O (a root mean square; 49% of their size), which misses our bar of 0.2 eV, DD-PBE0's by 49%, HISS's by 41% and r²SCAN's by 27%. HSE06's changes between metals were off by 17% of the measured changes, within our bar of 50%. HSE06's gap of amorphous InGaZnO₄ is 21% under measured ones, and DD-PBE0's and HISS's are 8 to 9% over."], "members": [{"member": "In:Ga:Zn = 1:2:0, cooled at 10 K/ps", "note": "Over 16 of 16 sites, with a standard error of about 0.09. Hops were searched at 16 sites, which lets a form settle lower.", "HSE06, relaxed": -0.92}, {"member": "In:Ga:Zn = 1:2:1, cooled at 10 K/ps", "note": "Over 16 of 16 sites, with a standard error of about 0.09. Hops were searched at 16 sites, which lets a form settle lower.", "HSE06, relaxed": -0.75}]}, {"quantity": "the mean over sites of the level (−1/−2) from the conduction edge, in eV", "methods_and_checks": ["Plane-wave PAW DFT in our DFT code, in periodic amorphous cells of about 72 metal atoms that a learned potential quenched and r²SCAN relaxed. r²SCAN found the structures, and the hybrids are single points there. DD-PBE0 has 1/ε∞ of exact exchange, and HISS is a double range-separated hybrid. Each site is an O that was chosen at random, apart from its cell's others. \"HSE06, relaxed\" is no single point, but has each structure converged again in HSE06. At each charge DFT relaxed starting structures about the site. Where a first round of those gave a form of the wanted sort, with an even number of electrons, a learned potential proposed more. The lowest form of that sort was taken, which needn't be the lowest in the cell. Where hops were searched, it then settled, step by step, into any lower minimum that it reaches with its charge kept, either over less than 0.2 eV or, if that minimum is no hop away, by a way no higher than its lowest hop. The film wasn't annealed about it. At −2 the added O is an oxide ion like the rest, and is taken to be the one that is left over when all O are matched to the perfect film's sites by the least movement. At 0 two O are bonded, as a peroxide. The first starts lay within about 3.5 Å of the chosen O, and were followed wherever they relaxed to. The charge −1, which has one hole within 4.2 Å of the added O, was searched from their forms. A single hole counts as trapped if two atoms have at least 0.45 of its spin in r²SCAN, by Hirshfeld's moments. r²SCAN tends to spread a hole, and to distort the film too little about it. It may find none where a hybrid would, and the hybrids' single points may bind one too weakly. That, or a missed form, would make the correlation energy U too low. So a hole was also relaxed in HSE06 directly, with the metals pushed back from one O near the defect, and the spin set there. It began from r²SCAN's lowest minimum, or from the form with no hole, and r²SCAN's starts may include its result. In \"HSE06, relaxed\", levels and comparisons between sites take the lower of the two forms, unless that hole went over 4.2 Å away. Where it's over 0.1 eV the lower, those comparisons leave out the other methods' values that involve this charge, as a film's means always do. They leave out those values in every method where HSE06's hole didn't stay at the defect, and r²SCAN's lies over 0.2 eV above one that spread or went elsewhere. A formation energy has the Fermi level at the same method's conduction edge, counts O from ½O₂ at rest, and has Kumagai and Oba's correction for a charge's images. A level (q/q′) is the Fermi level at which those charges' lowest forms tie. Unless they say otherwise, levels are counted from the same method's conduction edge in the perfect cell, with its atoms at rest, so a positive one is in the band. The valence edge is that cell's highest filled level, and a level under it means that the holes would rather be in the band. Two charges' forms may lie at different places, and what is calculated from both then includes the energy of that move. A site that has no such form, as one that traps nothing, has no value. Two sites that lead to one form count once. The methods share their sites, so they can agree on a difference that is only the sites' scatter. At 30 sites of ten such defects in three compositions, r²SCAN's search was repeated with up to twice the starts and other random shakes. Of their 55 forms, 51 kept their energy within 0.05 eV. The other four differed by 0.3 to 0.5 eV (20 to 35% of r²SCAN's mean gap), two each way, so a search can miss a lower form. In cells four times as large, relaxed again in r²SCAN at the lower cutoff and with no new search, 55 formation energies moved by 0.13 eV, and 39 levels by 0.12 (root mean squares; both about 9% of that gap). Those of charged added O, of two holes and of two trapped electrons moved by up to 0.5. At the same structures, 16 r²SCAN levels differed in VASP by 0.04 eV, and 47 formation energies by 0.08 (root mean squares; 3 and 6% of that gap). From each method's conduction edge, 27 two-electron levels of added O, and of N, F or Cl in an O's place, lay on average 0.60 eV higher in r²SCAN than in the RPA with G₀W₀'s edge, and 0.42 higher in HSE06 (20 and 14% of G₀W₀'s gap). DD-PBE0's and HISS's differed from the RPA's by 2 and 4% of it (root mean squares). No energy or level of this defect in an amorphous film was compared with a measurement, so those and their trends with composition are unchecked. We found no sound measured energy of a peroxide of In, Ga or Zn. In crystals, the enthalpies of making Li₂O₂, SrO₂ and BaO₂ from their metals' oxides and O₂ were compared with measured ones, at 298 K and with r²SCAN's harmonic modes. HSE06's were too high by 0.29 eV for each added O (a root mean square; 49% of their size), which misses our bar of 0.2 eV, DD-PBE0's by 49%, HISS's by 41% and r²SCAN's by 27%. HSE06's changes between metals were off by 17% of the measured changes, within our bar of 50%. HSE06's gap of amorphous InGaZnO₄ is 21% under measured ones, and DD-PBE0's and HISS's are 8 to 9% over."], "members": [{"member": "In:Ga:Zn = 1:2:0, cooled at 10 K/ps", "note": "Over 14 of 16 sites, with a standard error of about 0.06. Hops were searched at 16 sites, which lets a form settle lower.", "HSE06, relaxed": -1.66}, {"member": "In:Ga:Zn = 1:2:1, cooled at 10 K/ps", "note": "Over 15 of 16 sites, with a standard error of about 0.06. Hops were searched at 16 sites, which lets a form settle lower.", "HSE06, relaxed": -1.7}]}, {"quantity": "the mean over sites of the level (0/−2) over the valence edge, in eV", "methods_and_checks": ["Plane-wave PAW DFT in our DFT code, in periodic amorphous cells of about 72 metal atoms that a learned potential quenched and r²SCAN relaxed. r²SCAN found the structures, and the hybrids are single points there. DD-PBE0 has 1/ε∞ of exact exchange, and HISS is a double range-separated hybrid. Each site is an O that was chosen at random, apart from its cell's others. \"HSE06, relaxed\" is no single point, but has each structure converged again in HSE06. At each charge DFT relaxed starting structures about the site. Where a first round of those gave a form of the wanted sort, with an even number of electrons, a learned potential proposed more. The lowest form of that sort was taken, which needn't be the lowest in the cell. Where hops were searched, it then settled, step by step, into any lower minimum that it reaches with its charge kept, either over less than 0.2 eV or, if that minimum is no hop away, by a way no higher than its lowest hop. The film wasn't annealed about it. At −2 the added O is an oxide ion like the rest, and is taken to be the one that is left over when all O are matched to the perfect film's sites by the least movement. At 0 two O are bonded, as a peroxide. The first starts lay within about 3.5 Å of the chosen O, and were followed wherever they relaxed to. The charge −1, which has one hole within 4.2 Å of the added O, was searched from their forms. A single hole counts as trapped if two atoms have at least 0.45 of its spin in r²SCAN, by Hirshfeld's moments. r²SCAN tends to spread a hole, and to distort the film too little about it. It may find none where a hybrid would, and the hybrids' single points may bind one too weakly. That, or a missed form, would make the correlation energy U too low. So a hole was also relaxed in HSE06 directly, with the metals pushed back from one O near the defect, and the spin set there. It began from r²SCAN's lowest minimum, or from the form with no hole, and r²SCAN's starts may include its result. In \"HSE06, relaxed\", levels and comparisons between sites take the lower of the two forms, unless that hole went over 4.2 Å away. Where it's over 0.1 eV the lower, those comparisons leave out the other methods' values that involve this charge, as a film's means always do. They leave out those values in every method where HSE06's hole didn't stay at the defect, and r²SCAN's lies over 0.2 eV above one that spread or went elsewhere. A formation energy has the Fermi level at the same method's conduction edge, counts O from ½O₂ at rest, and has Kumagai and Oba's correction for a charge's images. A level (q/q′) is the Fermi level at which those charges' lowest forms tie. Unless they say otherwise, levels are counted from the same method's conduction edge in the perfect cell, with its atoms at rest, so a positive one is in the band. The valence edge is that cell's highest filled level, and a level under it means that the holes would rather be in the band. Two charges' forms may lie at different places, and what is calculated from both then includes the energy of that move. A site that has no such form, as one that traps nothing, has no value. Two sites that lead to one form count once. The methods share their sites, so they can agree on a difference that is only the sites' scatter. At 30 sites of ten such defects in three compositions, r²SCAN's search was repeated with up to twice the starts and other random shakes. Of their 55 forms, 51 kept their energy within 0.05 eV. The other four differed by 0.3 to 0.5 eV (20 to 35% of r²SCAN's mean gap), two each way, so a search can miss a lower form. In cells four times as large, relaxed again in r²SCAN at the lower cutoff and with no new search, 55 formation energies moved by 0.13 eV, and 39 levels by 0.12 (root mean squares; both about 9% of that gap). Those of charged added O, of two holes and of two trapped electrons moved by up to 0.5. At the same structures, 16 r²SCAN levels differed in VASP by 0.04 eV, and 47 formation energies by 0.08 (root mean squares; 3 and 6% of that gap). From each method's conduction edge, 27 two-electron levels of added O, and of N, F or Cl in an O's place, lay on average 0.60 eV higher in r²SCAN than in the RPA with G₀W₀'s edge, and 0.42 higher in HSE06 (20 and 14% of G₀W₀'s gap). DD-PBE0's and HISS's differed from the RPA's by 2 and 4% of it (root mean squares). No energy or level of this defect in an amorphous film was compared with a measurement, so those and their trends with composition are unchecked. We found no sound measured energy of a peroxide of In, Ga or Zn. In crystals, the enthalpies of making Li₂O₂, SrO₂ and BaO₂ from their metals' oxides and O₂ were compared with measured ones, at 298 K and with r²SCAN's harmonic modes. HSE06's were too high by 0.29 eV for each added O (a root mean square; 49% of their size), which misses our bar of 0.2 eV, DD-PBE0's by 49%, HISS's by 41% and r²SCAN's by 27%. HSE06's changes between metals were off by 17% of the measured changes, within our bar of 50%. HSE06's gap of amorphous InGaZnO₄ is 21% under measured ones, and DD-PBE0's and HISS's are 8 to 9% over."], "members": [{"member": "In:Ga:Zn = 1:2:0, cooled at 10 K/ps", "note": "Over 16 of 16 sites, with a standard error of about 0.05. Hops were searched at 16 sites, which lets a form settle lower.", "r²SCAN": 0.76, "HSE06": 1.67, "DD-PBE0": 2.26, "HISS": 2.23, "HSE06, relaxed": 1.69}, {"member": "In:Ga:Zn = 1:2:1, cooled at 10 K/ps", "note": "Over 16 of 16 sites, with a standard error of about 0.07. Hops were searched at 16 sites, which lets a form settle lower.", "r²SCAN": 0.58, "HSE06": 1.55, "DD-PBE0": 2.16, "HISS": 2.07, "HSE06, relaxed": 1.57}], "agreement": {"margin": 0.09, "all methods": {"on_each_member's_sign": {"agree": 2, "disagree": 0}, "on_each_pair's_order": {"agree": 1, "disagree": 0}}, "HSE06 against r²SCAN": {"on_each_member's_sign": {"agree": 2, "disagree": 0}, "on_each_pair's_order": {"agree": 1, "disagree": 0}, "mean_difference": 0.94, "mean_absolute_difference_as_percent_of_the_mean_size": 140.3, "mean_absolute_difference_in_changes_between_members_as_percent_of_their_mean_size": 33.3}, "DD-PBE0 against r²SCAN": {"on_each_member's_sign": {"agree": 2, "disagree": 0}, "on_each_pair's_order": {"agree": 1, "disagree": 0}, "mean_difference": 1.54, "mean_absolute_difference_as_percent_of_the_mean_size": 229.9, "mean_absolute_difference_in_changes_between_members_as_percent_of_their_mean_size": 44.4}, "HISS against r²SCAN": {"on_each_member's_sign": {"agree": 2, "disagree": 0}, "on_each_pair's_order": {"agree": 1, "disagree": 0}, "mean_difference": 1.48, "mean_absolute_difference_as_percent_of_the_mean_size": 220.9, "mean_absolute_difference_in_changes_between_members_as_percent_of_their_mean_size": 11.1}, "HSE06, relaxed against r²SCAN": {"on_each_member's_sign": {"agree": 2, "disagree": 0}, "on_each_pair's_order": {"agree": 1, "disagree": 0}, "mean_difference": 0.96, "mean_absolute_difference_as_percent_of_the_mean_size": 143.3, "mean_absolute_difference_in_changes_between_members_as_percent_of_their_mean_size": 33.3}}}, {"quantity": "the mean over sites of the level (0/−1) over the valence edge, in eV", "methods_and_checks": ["Plane-wave PAW DFT in our DFT code, in periodic amorphous cells of about 72 metal atoms that a learned potential quenched and r²SCAN relaxed. r²SCAN found the structures, and the hybrids are single points there. DD-PBE0 has 1/ε∞ of exact exchange, and HISS is a double range-separated hybrid. Each site is an O that was chosen at random, apart from its cell's others. \"HSE06, relaxed\" is no single point, but has each structure converged again in HSE06. At each charge DFT relaxed starting structures about the site. Where a first round of those gave a form of the wanted sort, with an even number of electrons, a learned potential proposed more. The lowest form of that sort was taken, which needn't be the lowest in the cell. Where hops were searched, it then settled, step by step, into any lower minimum that it reaches with its charge kept, either over less than 0.2 eV or, if that minimum is no hop away, by a way no higher than its lowest hop. The film wasn't annealed about it. At −2 the added O is an oxide ion like the rest, and is taken to be the one that is left over when all O are matched to the perfect film's sites by the least movement. At 0 two O are bonded, as a peroxide. The first starts lay within about 3.5 Å of the chosen O, and were followed wherever they relaxed to. The charge −1, which has one hole within 4.2 Å of the added O, was searched from their forms. A single hole counts as trapped if two atoms have at least 0.45 of its spin in r²SCAN, by Hirshfeld's moments. r²SCAN tends to spread a hole, and to distort the film too little about it. It may find none where a hybrid would, and the hybrids' single points may bind one too weakly. That, or a missed form, would make the correlation energy U too low. So a hole was also relaxed in HSE06 directly, with the metals pushed back from one O near the defect, and the spin set there. It began from r²SCAN's lowest minimum, or from the form with no hole, and r²SCAN's starts may include its result. In \"HSE06, relaxed\", levels and comparisons between sites take the lower of the two forms, unless that hole went over 4.2 Å away. Where it's over 0.1 eV the lower, those comparisons leave out the other methods' values that involve this charge, as a film's means always do. They leave out those values in every method where HSE06's hole didn't stay at the defect, and r²SCAN's lies over 0.2 eV above one that spread or went elsewhere. A formation energy has the Fermi level at the same method's conduction edge, counts O from ½O₂ at rest, and has Kumagai and Oba's correction for a charge's images. A level (q/q′) is the Fermi level at which those charges' lowest forms tie. Unless they say otherwise, levels are counted from the same method's conduction edge in the perfect cell, with its atoms at rest, so a positive one is in the band. The valence edge is that cell's highest filled level, and a level under it means that the holes would rather be in the band. Two charges' forms may lie at different places, and what is calculated from both then includes the energy of that move. A site that has no such form, as one that traps nothing, has no value. Two sites that lead to one form count once. The methods share their sites, so they can agree on a difference that is only the sites' scatter. At 30 sites of ten such defects in three compositions, r²SCAN's search was repeated with up to twice the starts and other random shakes. Of their 55 forms, 51 kept their energy within 0.05 eV. The other four differed by 0.3 to 0.5 eV (20 to 35% of r²SCAN's mean gap), two each way, so a search can miss a lower form. In cells four times as large, relaxed again in r²SCAN at the lower cutoff and with no new search, 55 formation energies moved by 0.13 eV, and 39 levels by 0.12 (root mean squares; both about 9% of that gap). Those of charged added O, of two holes and of two trapped electrons moved by up to 0.5. At the same structures, 16 r²SCAN levels differed in VASP by 0.04 eV, and 47 formation energies by 0.08 (root mean squares; 3 and 6% of that gap). From each method's conduction edge, 27 two-electron levels of added O, and of N, F or Cl in an O's place, lay on average 0.60 eV higher in r²SCAN than in the RPA with G₀W₀'s edge, and 0.42 higher in HSE06 (20 and 14% of G₀W₀'s gap). DD-PBE0's and HISS's differed from the RPA's by 2 and 4% of it (root mean squares). No energy or level of this defect in an amorphous film was compared with a measurement, so those and their trends with composition are unchecked. We found no sound measured energy of a peroxide of In, Ga or Zn. In crystals, the enthalpies of making Li₂O₂, SrO₂ and BaO₂ from their metals' oxides and O₂ were compared with measured ones, at 298 K and with r²SCAN's harmonic modes. HSE06's were too high by 0.29 eV for each added O (a root mean square; 49% of their size), which misses our bar of 0.2 eV, DD-PBE0's by 49%, HISS's by 41% and r²SCAN's by 27%. HSE06's changes between metals were off by 17% of the measured changes, within our bar of 50%. HSE06's gap of amorphous InGaZnO₄ is 21% under measured ones, and DD-PBE0's and HISS's are 8 to 9% over."], "members": [{"member": "In:Ga:Zn = 1:2:0, cooled at 10 K/ps", "note": "Over 16 of 16 sites, with a standard error of about 0.09. Hops were searched at 16 sites, which lets a form settle lower.", "HSE06, relaxed": 2.05}, {"member": "In:Ga:Zn = 1:2:1, cooled at 10 K/ps", "note": "Over 16 of 16 sites, with a standard error of about 0.09. Hops were searched at 16 sites, which lets a form settle lower.", "HSE06, relaxed": 2.04}]}, {"quantity": "the mean over sites of the level (−1/−2) over the valence edge, in eV", "methods_and_checks": ["Plane-wave PAW DFT in our DFT code, in periodic amorphous cells of about 72 metal atoms that a learned potential quenched and r²SCAN relaxed. r²SCAN found the structures, and the hybrids are single points there. DD-PBE0 has 1/ε∞ of exact exchange, and HISS is a double range-separated hybrid. Each site is an O that was chosen at random, apart from its cell's others. \"HSE06, relaxed\" is no single point, but has each structure converged again in HSE06. At each charge DFT relaxed starting structures about the site. Where a first round of those gave a form of the wanted sort, with an even number of electrons, a learned potential proposed more. The lowest form of that sort was taken, which needn't be the lowest in the cell. Where hops were searched, it then settled, step by step, into any lower minimum that it reaches with its charge kept, either over less than 0.2 eV or, if that minimum is no hop away, by a way no higher than its lowest hop. The film wasn't annealed about it. At −2 the added O is an oxide ion like the rest, and is taken to be the one that is left over when all O are matched to the perfect film's sites by the least movement. At 0 two O are bonded, as a peroxide. The first starts lay within about 3.5 Å of the chosen O, and were followed wherever they relaxed to. The charge −1, which has one hole within 4.2 Å of the added O, was searched from their forms. A single hole counts as trapped if two atoms have at least 0.45 of its spin in r²SCAN, by Hirshfeld's moments. r²SCAN tends to spread a hole, and to distort the film too little about it. It may find none where a hybrid would, and the hybrids' single points may bind one too weakly. That, or a missed form, would make the correlation energy U too low. So a hole was also relaxed in HSE06 directly, with the metals pushed back from one O near the defect, and the spin set there. It began from r²SCAN's lowest minimum, or from the form with no hole, and r²SCAN's starts may include its result. In \"HSE06, relaxed\", levels and comparisons between sites take the lower of the two forms, unless that hole went over 4.2 Å away. Where it's over 0.1 eV the lower, those comparisons leave out the other methods' values that involve this charge, as a film's means always do. They leave out those values in every method where HSE06's hole didn't stay at the defect, and r²SCAN's lies over 0.2 eV above one that spread or went elsewhere. A formation energy has the Fermi level at the same method's conduction edge, counts O from ½O₂ at rest, and has Kumagai and Oba's correction for a charge's images. A level (q/q′) is the Fermi level at which those charges' lowest forms tie. Unless they say otherwise, levels are counted from the same method's conduction edge in the perfect cell, with its atoms at rest, so a positive one is in the band. The valence edge is that cell's highest filled level, and a level under it means that the holes would rather be in the band. Two charges' forms may lie at different places, and what is calculated from both then includes the energy of that move. A site that has no such form, as one that traps nothing, has no value. Two sites that lead to one form count once. The methods share their sites, so they can agree on a difference that is only the sites' scatter. At 30 sites of ten such defects in three compositions, r²SCAN's search was repeated with up to twice the starts and other random shakes. Of their 55 forms, 51 kept their energy within 0.05 eV. The other four differed by 0.3 to 0.5 eV (20 to 35% of r²SCAN's mean gap), two each way, so a search can miss a lower form. In cells four times as large, relaxed again in r²SCAN at the lower cutoff and with no new search, 55 formation energies moved by 0.13 eV, and 39 levels by 0.12 (root mean squares; both about 9% of that gap). Those of charged added O, of two holes and of two trapped electrons moved by up to 0.5. At the same structures, 16 r²SCAN levels differed in VASP by 0.04 eV, and 47 formation energies by 0.08 (root mean squares; 3 and 6% of that gap). From each method's conduction edge, 27 two-electron levels of added O, and of N, F or Cl in an O's place, lay on average 0.60 eV higher in r²SCAN than in the RPA with G₀W₀'s edge, and 0.42 higher in HSE06 (20 and 14% of G₀W₀'s gap). DD-PBE0's and HISS's differed from the RPA's by 2 and 4% of it (root mean squares). No energy or level of this defect in an amorphous film was compared with a measurement, so those and their trends with composition are unchecked. We found no sound measured energy of a peroxide of In, Ga or Zn. In crystals, the enthalpies of making Li₂O₂, SrO₂ and BaO₂ from their metals' oxides and O₂ were compared with measured ones, at 298 K and with r²SCAN's harmonic modes. HSE06's were too high by 0.29 eV for each added O (a root mean square; 49% of their size), which misses our bar of 0.2 eV, DD-PBE0's by 49%, HISS's by 41% and r²SCAN's by 27%. HSE06's changes between metals were off by 17% of the measured changes, within our bar of 50%. HSE06's gap of amorphous InGaZnO₄ is 21% under measured ones, and DD-PBE0's and HISS's are 8 to 9% over."], "members": [{"member": "In:Ga:Zn = 1:2:0, cooled at 10 K/ps", "note": "Over 14 of 16 sites, with a standard error of about 0.07. Hops were searched at 16 sites, which lets a form settle lower.", "HSE06, relaxed": 1.32}, {"member": "In:Ga:Zn = 1:2:1, cooled at 10 K/ps", "note": "Over 15 of 16 sites, with a standard error of about 0.08. Hops were searched at 16 sites, which lets a form settle lower.", "HSE06, relaxed": 1.08}]}, {"quantity": "the mean over sites of the correlation energy U, which is the second electron's level less the first's, in eV", "methods_and_checks": ["Plane-wave PAW DFT in our DFT code, in periodic amorphous cells of about 72 metal atoms that a learned potential quenched and r²SCAN relaxed. r²SCAN found the structures, and the hybrids are single points there. DD-PBE0 has 1/ε∞ of exact exchange, and HISS is a double range-separated hybrid. Each site is an O that was chosen at random, apart from its cell's others. \"HSE06, relaxed\" is no single point, but has each structure converged again in HSE06. At each charge DFT relaxed starting structures about the site. Where a first round of those gave a form of the wanted sort, with an even number of electrons, a learned potential proposed more. The lowest form of that sort was taken, which needn't be the lowest in the cell. Where hops were searched, it then settled, step by step, into any lower minimum that it reaches with its charge kept, either over less than 0.2 eV or, if that minimum is no hop away, by a way no higher than its lowest hop. The film wasn't annealed about it. At −2 the added O is an oxide ion like the rest, and is taken to be the one that is left over when all O are matched to the perfect film's sites by the least movement. At 0 two O are bonded, as a peroxide. The first starts lay within about 3.5 Å of the chosen O, and were followed wherever they relaxed to. The charge −1, which has one hole within 4.2 Å of the added O, was searched from their forms. A single hole counts as trapped if two atoms have at least 0.45 of its spin in r²SCAN, by Hirshfeld's moments. r²SCAN tends to spread a hole, and to distort the film too little about it. It may find none where a hybrid would, and the hybrids' single points may bind one too weakly. That, or a missed form, would make the correlation energy U too low. So a hole was also relaxed in HSE06 directly, with the metals pushed back from one O near the defect, and the spin set there. It began from r²SCAN's lowest minimum, or from the form with no hole, and r²SCAN's starts may include its result. In \"HSE06, relaxed\", levels and comparisons between sites take the lower of the two forms, unless that hole went over 4.2 Å away. Where it's over 0.1 eV the lower, those comparisons leave out the other methods' values that involve this charge, as a film's means always do. They leave out those values in every method where HSE06's hole didn't stay at the defect, and r²SCAN's lies over 0.2 eV above one that spread or went elsewhere. A formation energy has the Fermi level at the same method's conduction edge, counts O from ½O₂ at rest, and has Kumagai and Oba's correction for a charge's images. A level (q/q′) is the Fermi level at which those charges' lowest forms tie. Unless they say otherwise, levels are counted from the same method's conduction edge in the perfect cell, with its atoms at rest, so a positive one is in the band. The valence edge is that cell's highest filled level, and a level under it means that the holes would rather be in the band. Two charges' forms may lie at different places, and what is calculated from both then includes the energy of that move. A site that has no such form, as one that traps nothing, has no value. Two sites that lead to one form count once. The methods share their sites, so they can agree on a difference that is only the sites' scatter. At 30 sites of ten such defects in three compositions, r²SCAN's search was repeated with up to twice the starts and other random shakes. Of their 55 forms, 51 kept their energy within 0.05 eV. The other four differed by 0.3 to 0.5 eV (20 to 35% of r²SCAN's mean gap), two each way, so a search can miss a lower form. In cells four times as large, relaxed again in r²SCAN at the lower cutoff and with no new search, 55 formation energies moved by 0.13 eV, and 39 levels by 0.12 (root mean squares; both about 9% of that gap). Those of charged added O, of two holes and of two trapped electrons moved by up to 0.5. At the same structures, 16 r²SCAN levels differed in VASP by 0.04 eV, and 47 formation energies by 0.08 (root mean squares; 3 and 6% of that gap). From each method's conduction edge, 27 two-electron levels of added O, and of N, F or Cl in an O's place, lay on average 0.60 eV higher in r²SCAN than in the RPA with G₀W₀'s edge, and 0.42 higher in HSE06 (20 and 14% of G₀W₀'s gap). DD-PBE0's and HISS's differed from the RPA's by 2 and 4% of it (root mean squares). No energy or level of this defect in an amorphous film was compared with a measurement, so those and their trends with composition are unchecked. We found no sound measured energy of a peroxide of In, Ga or Zn. In crystals, the enthalpies of making Li₂O₂, SrO₂ and BaO₂ from their metals' oxides and O₂ were compared with measured ones, at 298 K and with r²SCAN's harmonic modes. HSE06's were too high by 0.29 eV for each added O (a root mean square; 49% of their size), which misses our bar of 0.2 eV, DD-PBE0's by 49%, HISS's by 41% and r²SCAN's by 27%. HSE06's changes between metals were off by 17% of the measured changes, within our bar of 50%. HSE06's gap of amorphous InGaZnO₄ is 21% under measured ones, and DD-PBE0's and HISS's are 8 to 9% over."], "members": [{"member": "In:Ga:Zn = 1:2:0, cooled at 10 K/ps", "note": "Over 16 of 16 sites, with a standard error of about 0.11. Hops were searched at 16 sites, which lets a form settle lower.", "HSE06, relaxed": -0.71}, {"member": "In:Ga:Zn = 1:2:1, cooled at 10 K/ps", "note": "Over 16 of 16 sites, with a standard error of about 0.11. Hops were searched at 16 sites, which lets a form settle lower.", "HSE06, relaxed": -0.94}]}, {"quantity": "the mean over sites of the formation energy at charge 0, in eV", "methods_and_checks": ["Plane-wave PAW DFT in our DFT code, in periodic amorphous cells of about 72 metal atoms that a learned potential quenched and r²SCAN relaxed. r²SCAN found the structures, and the hybrids are single points there. DD-PBE0 has 1/ε∞ of exact exchange, and HISS is a double range-separated hybrid. Each site is an O that was chosen at random, apart from its cell's others. \"HSE06, relaxed\" is no single point, but has each structure converged again in HSE06. At each charge DFT relaxed starting structures about the site. Where a first round of those gave a form of the wanted sort, with an even number of electrons, a learned potential proposed more. The lowest form of that sort was taken, which needn't be the lowest in the cell. Where hops were searched, it then settled, step by step, into any lower minimum that it reaches with its charge kept, either over less than 0.2 eV or, if that minimum is no hop away, by a way no higher than its lowest hop. The film wasn't annealed about it. At −2 the added O is an oxide ion like the rest, and is taken to be the one that is left over when all O are matched to the perfect film's sites by the least movement. At 0 two O are bonded, as a peroxide. The first starts lay within about 3.5 Å of the chosen O, and were followed wherever they relaxed to. The charge −1, which has one hole within 4.2 Å of the added O, was searched from their forms. A single hole counts as trapped if two atoms have at least 0.45 of its spin in r²SCAN, by Hirshfeld's moments. r²SCAN tends to spread a hole, and to distort the film too little about it. It may find none where a hybrid would, and the hybrids' single points may bind one too weakly. That, or a missed form, would make the correlation energy U too low. So a hole was also relaxed in HSE06 directly, with the metals pushed back from one O near the defect, and the spin set there. It began from r²SCAN's lowest minimum, or from the form with no hole, and r²SCAN's starts may include its result. In \"HSE06, relaxed\", levels and comparisons between sites take the lower of the two forms, unless that hole went over 4.2 Å away. Where it's over 0.1 eV the lower, those comparisons leave out the other methods' values that involve this charge, as a film's means always do. They leave out those values in every method where HSE06's hole didn't stay at the defect, and r²SCAN's lies over 0.2 eV above one that spread or went elsewhere. A formation energy has the Fermi level at the same method's conduction edge, counts O from ½O₂ at rest, and has Kumagai and Oba's correction for a charge's images. A level (q/q′) is the Fermi level at which those charges' lowest forms tie. Unless they say otherwise, levels are counted from the same method's conduction edge in the perfect cell, with its atoms at rest, so a positive one is in the band. The valence edge is that cell's highest filled level, and a level under it means that the holes would rather be in the band. Two charges' forms may lie at different places, and what is calculated from both then includes the energy of that move. A site that has no such form, as one that traps nothing, has no value. Two sites that lead to one form count once. The methods share their sites, so they can agree on a difference that is only the sites' scatter. At 30 sites of ten such defects in three compositions, r²SCAN's search was repeated with up to twice the starts and other random shakes. Of their 55 forms, 51 kept their energy within 0.05 eV. The other four differed by 0.3 to 0.5 eV (20 to 35% of r²SCAN's mean gap), two each way, so a search can miss a lower form. In cells four times as large, relaxed again in r²SCAN at the lower cutoff and with no new search, 55 formation energies moved by 0.13 eV, and 39 levels by 0.12 (root mean squares; both about 9% of that gap). Those of charged added O, of two holes and of two trapped electrons moved by up to 0.5. At the same structures, 16 r²SCAN levels differed in VASP by 0.04 eV, and 47 formation energies by 0.08 (root mean squares; 3 and 6% of that gap). From each method's conduction edge, 27 two-electron levels of added O, and of N, F or Cl in an O's place, lay on average 0.60 eV higher in r²SCAN than in the RPA with G₀W₀'s edge, and 0.42 higher in HSE06 (20 and 14% of G₀W₀'s gap). DD-PBE0's and HISS's differed from the RPA's by 2 and 4% of it (root mean squares). No energy or level of this defect in an amorphous film was compared with a measurement, so those and their trends with composition are unchecked. We found no sound measured energy of a peroxide of In, Ga or Zn. In crystals, the enthalpies of making Li₂O₂, SrO₂ and BaO₂ from their metals' oxides and O₂ were compared with measured ones, at 298 K and with r²SCAN's harmonic modes. HSE06's were too high by 0.29 eV for each added O (a root mean square; 49% of their size), which misses our bar of 0.2 eV, DD-PBE0's by 49%, HISS's by 41% and r²SCAN's by 27%. HSE06's changes between metals were off by 17% of the measured changes, within our bar of 50%. HSE06's gap of amorphous InGaZnO₄ is 21% under measured ones, and DD-PBE0's and HISS's are 8 to 9% over."], "members": [{"member": "In:Ga:Zn = 1:2:0, cooled at 10 K/ps", "note": "Over 16 of 16 sites, with a standard error of about 0.07. Hops were searched at 16 sites, which lets a form settle lower.", "r²SCAN": 0.88, "HSE06": 1.04, "DD-PBE0": 1.02, "HISS": 0.95, "HSE06, relaxed": 1.03}, {"member": "In:Ga:Zn = 1:2:1, cooled at 10 K/ps", "note": "Over 16 of 16 sites, with a standard error of about 0.06. Hops were searched at 16 sites, which lets a form settle lower.", "r²SCAN": 0.78, "HSE06": 0.93, "DD-PBE0": 0.91, "HISS": 0.83, "HSE06, relaxed": 0.92}], "agreement": {"margin": 0.1, "all methods": {"on_each_member's_sign": {"agree": 2, "disagree": 0}, "on_each_pair's_order": {"agree": 0, "disagree": 0, "too_close_to_tell": 1}}, "HSE06 against r²SCAN": {"on_each_member's_sign": {"agree": 2, "disagree": 0}, "on_each_pair's_order": {"agree": 0, "disagree": 0, "too_close_to_tell": 1}, "mean_difference": 0.155, "mean_absolute_difference_as_percent_of_the_mean_size": 18.7, "mean_absolute_difference_in_changes_between_members_as_percent_of_their_mean_size": null}, "DD-PBE0 against r²SCAN": {"on_each_member's_sign": {"agree": 2, "disagree": 0}, "on_each_pair's_order": {"agree": 0, "disagree": 0, "too_close_to_tell": 1}, "mean_difference": 0.135, "mean_absolute_difference_as_percent_of_the_mean_size": 16.3, "mean_absolute_difference_in_changes_between_members_as_percent_of_their_mean_size": null}, "HISS against r²SCAN": {"on_each_member's_sign": {"agree": 2, "disagree": 0}, "on_each_pair's_order": {"agree": 0, "disagree": 0, "too_close_to_tell": 1}, "mean_difference": 0.06, "mean_absolute_difference_as_percent_of_the_mean_size": 7.2, "mean_absolute_difference_in_changes_between_members_as_percent_of_their_mean_size": null}, "HSE06, relaxed against r²SCAN": {"on_each_member's_sign": {"agree": 2, "disagree": 0}, "on_each_pair's_order": {"agree": 0, "disagree": 0, "too_close_to_tell": 1}, "mean_difference": 0.145, "mean_absolute_difference_as_percent_of_the_mean_size": 17.5, "mean_absolute_difference_in_changes_between_members_as_percent_of_their_mean_size": null}}}, {"quantity": "the mean over sites of the formation energy at charge −1, in eV", "methods_and_checks": ["Plane-wave PAW DFT in our DFT code, in periodic amorphous cells of about 72 metal atoms that a learned potential quenched and r²SCAN relaxed. r²SCAN found the structures, and the hybrids are single points there. DD-PBE0 has 1/ε∞ of exact exchange, and HISS is a double range-separated hybrid. Each site is an O that was chosen at random, apart from its cell's others. \"HSE06, relaxed\" is no single point, but has each structure converged again in HSE06. At each charge DFT relaxed starting structures about the site. Where a first round of those gave a form of the wanted sort, with an even number of electrons, a learned potential proposed more. The lowest form of that sort was taken, which needn't be the lowest in the cell. Where hops were searched, it then settled, step by step, into any lower minimum that it reaches with its charge kept, either over less than 0.2 eV or, if that minimum is no hop away, by a way no higher than its lowest hop. The film wasn't annealed about it. At −2 the added O is an oxide ion like the rest, and is taken to be the one that is left over when all O are matched to the perfect film's sites by the least movement. At 0 two O are bonded, as a peroxide. The first starts lay within about 3.5 Å of the chosen O, and were followed wherever they relaxed to. The charge −1, which has one hole within 4.2 Å of the added O, was searched from their forms. A single hole counts as trapped if two atoms have at least 0.45 of its spin in r²SCAN, by Hirshfeld's moments. r²SCAN tends to spread a hole, and to distort the film too little about it. It may find none where a hybrid would, and the hybrids' single points may bind one too weakly. That, or a missed form, would make the correlation energy U too low. So a hole was also relaxed in HSE06 directly, with the metals pushed back from one O near the defect, and the spin set there. It began from r²SCAN's lowest minimum, or from the form with no hole, and r²SCAN's starts may include its result. In \"HSE06, relaxed\", levels and comparisons between sites take the lower of the two forms, unless that hole went over 4.2 Å away. Where it's over 0.1 eV the lower, those comparisons leave out the other methods' values that involve this charge, as a film's means always do. They leave out those values in every method where HSE06's hole didn't stay at the defect, and r²SCAN's lies over 0.2 eV above one that spread or went elsewhere. A formation energy has the Fermi level at the same method's conduction edge, counts O from ½O₂ at rest, and has Kumagai and Oba's correction for a charge's images. A level (q/q′) is the Fermi level at which those charges' lowest forms tie. Unless they say otherwise, levels are counted from the same method's conduction edge in the perfect cell, with its atoms at rest, so a positive one is in the band. The valence edge is that cell's highest filled level, and a level under it means that the holes would rather be in the band. Two charges' forms may lie at different places, and what is calculated from both then includes the energy of that move. A site that has no such form, as one that traps nothing, has no value. Two sites that lead to one form count once. The methods share their sites, so they can agree on a difference that is only the sites' scatter. At 30 sites of ten such defects in three compositions, r²SCAN's search was repeated with up to twice the starts and other random shakes. Of their 55 forms, 51 kept their energy within 0.05 eV. The other four differed by 0.3 to 0.5 eV (20 to 35% of r²SCAN's mean gap), two each way, so a search can miss a lower form. In cells four times as large, relaxed again in r²SCAN at the lower cutoff and with no new search, 55 formation energies moved by 0.13 eV, and 39 levels by 0.12 (root mean squares; both about 9% of that gap). Those of charged added O, of two holes and of two trapped electrons moved by up to 0.5. At the same structures, 16 r²SCAN levels differed in VASP by 0.04 eV, and 47 formation energies by 0.08 (root mean squares; 3 and 6% of that gap). From each method's conduction edge, 27 two-electron levels of added O, and of N, F or Cl in an O's place, lay on average 0.60 eV higher in r²SCAN than in the RPA with G₀W₀'s edge, and 0.42 higher in HSE06 (20 and 14% of G₀W₀'s gap). DD-PBE0's and HISS's differed from the RPA's by 2 and 4% of it (root mean squares). No energy or level of this defect in an amorphous film was compared with a measurement, so those and their trends with composition are unchecked. We found no sound measured energy of a peroxide of In, Ga or Zn. In crystals, the enthalpies of making Li₂O₂, SrO₂ and BaO₂ from their metals' oxides and O₂ were compared with measured ones, at 298 K and with r²SCAN's harmonic modes. HSE06's were too high by 0.29 eV for each added O (a root mean square; 49% of their size), which misses our bar of 0.2 eV, DD-PBE0's by 49%, HISS's by 41% and r²SCAN's by 27%. HSE06's changes between metals were off by 17% of the measured changes, within our bar of 50%. HSE06's gap of amorphous InGaZnO₄ is 21% under measured ones, and DD-PBE0's and HISS's are 8 to 9% over."], "members": [{"member": "In:Ga:Zn = 1:2:0, cooled at 10 K/ps", "note": "Over 14 of 16 sites, with a standard error of about 0.08. Hops were searched at 16 sites, which lets a form settle lower.", "HSE06, relaxed": 0.15}, {"member": "In:Ga:Zn = 1:2:1, cooled at 10 K/ps", "note": "Over 15 of 16 sites, with a standard error of about 0.07. Hops were searched at 16 sites, which lets a form settle lower.", "HSE06, relaxed": 0.18}]}, {"quantity": "the mean over sites of the formation energy at charge −2, in eV", "methods_and_checks": ["Plane-wave PAW DFT in our DFT code, in periodic amorphous cells of about 72 metal atoms that a learned potential quenched and r²SCAN relaxed. r²SCAN found the structures, and the hybrids are single points there. DD-PBE0 has 1/ε∞ of exact exchange, and HISS is a double range-separated hybrid. Each site is an O that was chosen at random, apart from its cell's others. \"HSE06, relaxed\" is no single point, but has each structure converged again in HSE06. At each charge DFT relaxed starting structures about the site. Where a first round of those gave a form of the wanted sort, with an even number of electrons, a learned potential proposed more. The lowest form of that sort was taken, which needn't be the lowest in the cell. Where hops were searched, it then settled, step by step, into any lower minimum that it reaches with its charge kept, either over less than 0.2 eV or, if that minimum is no hop away, by a way no higher than its lowest hop. The film wasn't annealed about it. At −2 the added O is an oxide ion like the rest, and is taken to be the one that is left over when all O are matched to the perfect film's sites by the least movement. At 0 two O are bonded, as a peroxide. The first starts lay within about 3.5 Å of the chosen O, and were followed wherever they relaxed to. The charge −1, which has one hole within 4.2 Å of the added O, was searched from their forms. A single hole counts as trapped if two atoms have at least 0.45 of its spin in r²SCAN, by Hirshfeld's moments. r²SCAN tends to spread a hole, and to distort the film too little about it. It may find none where a hybrid would, and the hybrids' single points may bind one too weakly. That, or a missed form, would make the correlation energy U too low. So a hole was also relaxed in HSE06 directly, with the metals pushed back from one O near the defect, and the spin set there. It began from r²SCAN's lowest minimum, or from the form with no hole, and r²SCAN's starts may include its result. In \"HSE06, relaxed\", levels and comparisons between sites take the lower of the two forms, unless that hole went over 4.2 Å away. Where it's over 0.1 eV the lower, those comparisons leave out the other methods' values that involve this charge, as a film's means always do. They leave out those values in every method where HSE06's hole didn't stay at the defect, and r²SCAN's lies over 0.2 eV above one that spread or went elsewhere. A formation energy has the Fermi level at the same method's conduction edge, counts O from ½O₂ at rest, and has Kumagai and Oba's correction for a charge's images. A level (q/q′) is the Fermi level at which those charges' lowest forms tie. Unless they say otherwise, levels are counted from the same method's conduction edge in the perfect cell, with its atoms at rest, so a positive one is in the band. The valence edge is that cell's highest filled level, and a level under it means that the holes would rather be in the band. Two charges' forms may lie at different places, and what is calculated from both then includes the energy of that move. A site that has no such form, as one that traps nothing, has no value. Two sites that lead to one form count once. The methods share their sites, so they can agree on a difference that is only the sites' scatter. At 30 sites of ten such defects in three compositions, r²SCAN's search was repeated with up to twice the starts and other random shakes. Of their 55 forms, 51 kept their energy within 0.05 eV. The other four differed by 0.3 to 0.5 eV (20 to 35% of r²SCAN's mean gap), two each way, so a search can miss a lower form. In cells four times as large, relaxed again in r²SCAN at the lower cutoff and with no new search, 55 formation energies moved by 0.13 eV, and 39 levels by 0.12 (root mean squares; both about 9% of that gap). Those of charged added O, of two holes and of two trapped electrons moved by up to 0.5. At the same structures, 16 r²SCAN levels differed in VASP by 0.04 eV, and 47 formation energies by 0.08 (root mean squares; 3 and 6% of that gap). From each method's conduction edge, 27 two-electron levels of added O, and of N, F or Cl in an O's place, lay on average 0.60 eV higher in r²SCAN than in the RPA with G₀W₀'s edge, and 0.42 higher in HSE06 (20 and 14% of G₀W₀'s gap). DD-PBE0's and HISS's differed from the RPA's by 2 and 4% of it (root mean squares). No energy or level of this defect in an amorphous film was compared with a measurement, so those and their trends with composition are unchecked. We found no sound measured energy of a peroxide of In, Ga or Zn. In crystals, the enthalpies of making Li₂O₂, SrO₂ and BaO₂ from their metals' oxides and O₂ were compared with measured ones, at 298 K and with r²SCAN's harmonic modes. HSE06's were too high by 0.29 eV for each added O (a root mean square; 49% of their size), which misses our bar of 0.2 eV, DD-PBE0's by 49%, HISS's by 41% and r²SCAN's by 27%. HSE06's changes between metals were off by 17% of the measured changes, within our bar of 50%. HSE06's gap of amorphous InGaZnO₄ is 21% under measured ones, and DD-PBE0's and HISS's are 8 to 9% over."], "members": [{"member": "In:Ga:Zn = 1:2:0, cooled at 10 K/ps", "note": "Over 14 of 16 sites, with a standard error of about 0.08. Hops were searched at 16 sites, which lets a form settle lower.", "r²SCAN": -1.29, "HSE06": -1.43, "DD-PBE0": -2.33, "HISS": -2.37, "HSE06, relaxed": -1.5}, {"member": "In:Ga:Zn = 1:2:1, cooled at 10 K/ps", "note": "Over 15 of 16 sites, with a standard error of about 0.09. Hops were searched at 16 sites, which lets a form settle lower.", "r²SCAN": -1.25, "HSE06": -1.46, "DD-PBE0": -2.38, "HISS": -2.39, "HSE06, relaxed": -1.52}], "agreement": {"margin": 0.13, "all methods": {"on_each_member's_sign": {"agree": 2, "disagree": 0}, "on_each_pair's_order": {"agree": 0, "disagree": 0, "too_close_to_tell": 1}}, "HSE06 against r²SCAN": {"on_each_member's_sign": {"agree": 2, "disagree": 0}, "on_each_pair's_order": {"agree": 0, "disagree": 0, "too_close_to_tell": 1}, "mean_difference": -0.175, "mean_absolute_difference_as_percent_of_the_mean_size": 13.8, "mean_absolute_difference_in_changes_between_members_as_percent_of_their_mean_size": null}, "DD-PBE0 against r²SCAN": {"on_each_member's_sign": {"agree": 2, "disagree": 0}, "on_each_pair's_order": {"agree": 0, "disagree": 0, "too_close_to_tell": 1}, "mean_difference": -1.08, "mean_absolute_difference_as_percent_of_the_mean_size": 85.4, "mean_absolute_difference_in_changes_between_members_as_percent_of_their_mean_size": null}, "HISS against r²SCAN": {"on_each_member's_sign": {"agree": 2, "disagree": 0}, "on_each_pair's_order": {"agree": 0, "disagree": 0, "too_close_to_tell": 1}, "mean_difference": -1.11, "mean_absolute_difference_as_percent_of_the_mean_size": 87.4, "mean_absolute_difference_in_changes_between_members_as_percent_of_their_mean_size": null}, "HSE06, relaxed against r²SCAN": {"on_each_member's_sign": {"agree": 2, "disagree": 0}, "on_each_pair's_order": {"agree": 0, "disagree": 0, "too_close_to_tell": 1}, "mean_difference": -0.24, "mean_absolute_difference_as_percent_of_the_mean_size": 18.9, "mean_absolute_difference_in_changes_between_members_as_percent_of_their_mean_size": null}}}]}